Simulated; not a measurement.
{"formula": "C30H34P2S2", "space_group": "P1", "property": "electric field gradients and quadrupole couplings", "method": {"name": "r²SCAN+rVV10", "program": "dft", "known_error": "In our tests on 74 crystals, 83 quadrupole couplings of various elements lay typically 10% from the measured ones, and within 25% four times in five, though small ones can be far off."}, "notes": ["The gradients are for atoms at rest. Vzz is the tensor's principal value of largest size. A coupling is the size of eQVzz/h, for the isotope's tabulated quadrupole moment Q (Stone, IAEA, INDC(NDS)-0833, 2021). A site's number counts its element's sites in the structure's order.", "Our tests had no ²H. Where water or a CH₃, NH₃ or NH₄ group turns, a measured coupling is an average, and can be far smaller.", "The remaining notes are on the crystal's structure and ground state.", "In a crystal of molecules, the gap in r²SCAN+rVV10 was typically 35 to 45% narrower than by G₀W₀ in our tests."], "caution": "Some of these results are doubtful; see the notes after them.", "structure": {"cell": {"a": 7.33, "b": 8.339, "c": 11.232, "alpha": 79.09, "beta": 83.89, "gamma": 80.97}, "sites": [["C", "1a", 0, 0, 0], ["C", "1a", 0.0012, 0.1651, 0.9697], ["C", "1a", 0.0526, 0.8473, 0.827], ["C", "1a", 0.0882, 0.4206, 0.0334], ["C", "1a", 0.0968, 0.2382, 0.0513], ["C", "1a", 0.1818, 0.1266, 0.1411], ["C", "1a", 0.2825, 0.1664, 0.2324], ["C", "1a", 0.3769, 0.2573, 0.4265], ["C", "1a", 0.3962, 0.4593, 0.5572], ["C", "1a", 0.3997, 0.2941, 0.5459], ["C", "1a", 0.4151, 0.2683, 0.2111], ["C", "1a", 0.4228, 0.5007, 0.6674], ["C", "1a", 0.4251, 0.1717, 0.6497], ["C", "1a", 0.4509, 0.3782, 0.7689], ["C", "1a", 0.4502, 0.214, 0.7601], ["C", "1a", 0.466, 0.3211, 0.3195], ["C", "1a", 0.5107, 0.3191, 0.0893], ["C", "1a", 0.6069, 0.4351, 0.3066], ["C", "1a", 0.6952, 0.7658, 0.8653], ["C", "1a", 0.7565, 0.8543, 0.9429], ["C", "1a", 0.812, 0.7184, 0.7683], ["C", "1a", 0.8379, 0.0074, 0.3055], ["C", "1a", 0.8614, 0.0513, 0.4289], ["C", "1a", 0.8988, 0.7097, 0.2694], ["C", "1a", 0.9206, 0.2713, 0.8604], ["C", "1a", 0.9353, 0.8972, 0.9242], ["C", "1a", 0.961, 0.23, 0.5583], ["C", "1a", 0.9911, 0.7589, 0.7496], ["C", "1a", 0.9832, 0.8653, 0.2707], ["C", "1a", 0.9905, 0.1786, 0.4332], ["H", "1a", 0.0299, 0.3241, 0.7981], ["H", "1a", 0.0343, 0.3325, 0.5626], ["H", "1a", 0.0826, 0.7245, 0.6734], ["H", "1a", 0.0876, 0.8337, 0.3377], ["H", "1a", 0.1457, 0.4604, 0.1064], ["H", "1a", 0.1643, 0.4683, 0.948], ["H", "1a", 0.1914, 0.8808, 0.8117], ["H", "1a", 0.3698, 0.5556, 0.479], ["H", "1a", 0.4203, 0.6293, 0.6736], ["H", "1a", 0.4284, 0.0436, 0.6422], ["H", "1a", 0.4708, 0.2527, 0.0237], ["H", "1a", 0.4734, 0.4115, 0.8542], ["H", "1a", 0.4719, 0.1174, 0.839], ["H", "1a", 0.4792, 0.452, 0.0565], ["H", "1a", 0.5444, 0.5621, 0.2743], ["H", "1a", 0.5546, 0.7364, 0.8811], ["H", "1a", 0.6609, 0.2905, 0.0936], ["H", "1a", 0.6635, 0.4319, 0.3929], ["H", "1a", 0.6627, 0.892, 0.0172], ["H", "1a", 0.7201, 0.4056, 0.2392], ["H", "1a", 0.7009, 0.9693, 0.3099], ["H", "1a", 0.7255, 0.1027, 0.466], ["H", "1a", 0.7636, 0.6507, 0.7071], ["H", "1a", 0.7972, 0.731, 0.2016], ["H", "1a", 0.8131, 0.2668, 0.5797], ["H", "1a", 0.8243, 0.3759, 0.8853], ["H", "1a", 0.8268, 0.6733, 0.3585], ["H", "1a", 0.8367, 0.1181, 0.2352], ["H", "1a", 0.8478, 0.2022, 0.8124], ["H", "1a", 0.9044, 0.9389, 0.4934], ["H", "1a", 0.9585, 0.287, 0.3625], ["H", "1a", 0.9452, 0.4817, 0.0257], ["H", "1a", 1.0052, 0.6081, 0.2513], ["H", "1a", 1.0078, 0.1265, 0.6287], ["P", "1a", 0.13, 0.9238, 0.132], ["P", "1a", 0.2383, 0.11, 0.3967], ["S", "1a", 0.3309, 0.8828, 0.4704], ["S", "1a", 0.3398, 0.7549, 0.1057]], "relaxed_in": "r²SCAN+rVV10", "starting_structure": "a measured one from the Crystallography Open Database"}, "values": {"sites": {"C1": {"Vzz_1e21_V_per_m2": -1.43, "asymmetry": 0.97}, "C2": {"Vzz_1e21_V_per_m2": 3.2, "asymmetry": 0.31}, "C3": {"Vzz_1e21_V_per_m2": 2.79, "asymmetry": 0.2}, "C4": {"Vzz_1e21_V_per_m2": 0.83, "asymmetry": 0.9}, "C5": {"Vzz_1e21_V_per_m2": 3.1, "asymmetry": 0.21}, "C6": {"Vzz_1e21_V_per_m2": 1.27, "asymmetry": 0.82}, "C7": {"Vzz_1e21_V_per_m2": -1.24, "asymmetry": 0.85}, "C8": {"Vzz_1e21_V_per_m2": -1.33, "asymmetry": 0.88}, "C9": {"Vzz_1e21_V_per_m2": 2.9, "asymmetry": 0.16}, "C10": {"Vzz_1e21_V_per_m2": 2.47, "asymmetry": 0.57}, "C11": {"Vzz_1e21_V_per_m2": 2.91, "asymmetry": 0.27}, "C12": {"Vzz_1e21_V_per_m2": 3.07, "asymmetry": 0.15}, "C13": {"Vzz_1e21_V_per_m2": 2.96, "asymmetry": 0.15}, "C14": {"Vzz_1e21_V_per_m2": 2.9, "asymmetry": 0.16}, "C15": {"Vzz_1e21_V_per_m2": 3.02, "asymmetry": 0.12}, "C16": {"Vzz_1e21_V_per_m2": 3.09, "asymmetry": 0.28}, "C17": {"Vzz_1e21_V_per_m2": 0.74, "asymmetry": 0.53}, "C18": {"Vzz_1e21_V_per_m2": 0.84, "asymmetry": 0.37}, "C19": {"Vzz_1e21_V_per_m2": 3.06, "asymmetry": 0.11}, "C20": {"Vzz_1e21_V_per_m2": 2.93, "asymmetry": 0.1}, "C21": {"Vzz_1e21_V_per_m2": 2.93, "asymmetry": 0.19}, "C22": {"Vzz_1e21_V_per_m2": -1.0, "asymmetry": 0.93}, "C23": {"Vzz_1e21_V_per_m2": 1.09, "asymmetry": 0.92}, "C24": {"Vzz_1e21_V_per_m2": 0.98, "asymmetry": 0.21}, "C25": {"Vzz_1e21_V_per_m2": 0.77, "asymmetry": 0.82}, "C26": {"Vzz_1e21_V_per_m2": 2.33, "asymmetry": 0.66}, "C27": {"Vzz_1e21_V_per_m2": 1.12, "asymmetry": 0.05}, "C28": {"Vzz_1e21_V_per_m2": 3.13, "asymmetry": 0.06}, "C29": {"Vzz_1e21_V_per_m2": -1.07, "asymmetry": 0.96}, "C30": {"Vzz_1e21_V_per_m2": 0.93, "asymmetry": 0.22}, "H1": {"Vzz_1e21_V_per_m2": 2.74, "asymmetry": 0.03, "isotope": "2H", "quadrupole_coupling_size_MHz": 0.189, "highest_NQR_line_MHz": 0.143}, "H2": {"Vzz_1e21_V_per_m2": 2.81, "asymmetry": 0.04, "isotope": "2H", "quadrupole_coupling_size_MHz": 0.194, "highest_NQR_line_MHz": 0.147}, "H3": {"Vzz_1e21_V_per_m2": 2.85, "asymmetry": 0.07, "isotope": "2H", "quadrupole_coupling_size_MHz": 0.197, "highest_NQR_line_MHz": 0.151}, "H4": {"Vzz_1e21_V_per_m2": 2.48, "asymmetry": 0.01, "isotope": "2H", "quadrupole_coupling_size_MHz": 0.171, "highest_NQR_line_MHz": 0.129}, "H5": {"Vzz_1e21_V_per_m2": 2.8, "asymmetry": 0.02, "isotope": "2H", "quadrupole_coupling_size_MHz": 0.194, "highest_NQR_line_MHz": 0.146}, "H6": {"Vzz_1e21_V_per_m2": 2.75, "asymmetry": 0.02, "isotope": "2H", "quadrupole_coupling_size_MHz": 0.19, "highest_NQR_line_MHz": 0.144}, "H7": {"Vzz_1e21_V_per_m2": 2.88, "asymmetry": 0.07, "isotope": "2H", "quadrupole_coupling_size_MHz": 0.199, "highest_NQR_line_MHz": 0.153}, "H8": {"Vzz_1e21_V_per_m2": 2.83, "asymmetry": 0.06, "isotope": "2H", "quadrupole_coupling_size_MHz": 0.195, "highest_NQR_line_MHz": 0.15}, "H9": {"Vzz_1e21_V_per_m2": 2.86, "asymmetry": 0.05, "isotope": "2H", "quadrupole_coupling_size_MHz": 0.197, "highest_NQR_line_MHz": 0.151}, "H10": {"Vzz_1e21_V_per_m2": 2.81, "asymmetry": 0.06, "isotope": "2H", "quadrupole_coupling_size_MHz": 0.194, "highest_NQR_line_MHz": 0.149}, "H11": {"Vzz_1e21_V_per_m2": 2.82, "asymmetry": 0.03, "isotope": "2H", "quadrupole_coupling_size_MHz": 0.195, "highest_NQR_line_MHz": 0.148}, "H12": {"Vzz_1e21_V_per_m2": 2.93, "asymmetry": 0.06, "isotope": "2H", "quadrupole_coupling_size_MHz": 0.202, "highest_NQR_line_MHz": 0.155}, "H13": {"Vzz_1e21_V_per_m2": 2.85, "asymmetry": 0.07, "isotope": "2H", "quadrupole_coupling_size_MHz": 0.197, "highest_NQR_line_MHz": 0.151}, "H14": {"Vzz_1e21_V_per_m2": 2.71, "asymmetry": 0.03, "isotope": "2H", "quadrupole_coupling_size_MHz": 0.187, "highest_NQR_line_MHz": 0.142}, "H15": {"Vzz_1e21_V_per_m2": 2.64, "asymmetry": 0.02, "isotope": "2H", "quadrupole_coupling_size_MHz": 0.183, "highest_NQR_line_MHz": 0.138}, "H16": {"Vzz_1e21_V_per_m2": 2.84, "asymmetry": 0.05, "isotope": "2H", "quadrupole_coupling_size_MHz": 0.197, "highest_NQR_line_MHz": 0.15}, "H17": {"Vzz_1e21_V_per_m2": 2.79, "asymmetry": 0.04, "isotope": "2H", "quadrupole_coupling_size_MHz": 0.193, "highest_NQR_line_MHz": 0.146}, "H18": {"Vzz_1e21_V_per_m2": 2.82, "asymmetry": 0.03, "isotope": "2H", "quadrupole_coupling_size_MHz": 0.195, "highest_NQR_line_MHz": 0.148}, "H19": {"Vzz_1e21_V_per_m2": 2.81, "asymmetry": 0.05, "isotope": "2H", "quadrupole_coupling_size_MHz": 0.194, "highest_NQR_line_MHz": 0.148}, "H20": {"Vzz_1e21_V_per_m2": 2.81, "asymmetry": 0.04, "isotope": "2H", "quadrupole_coupling_size_MHz": 0.194, "highest_NQR_line_MHz": 0.148}, "H21": {"Vzz_1e21_V_per_m2": 2.66, "asymmetry": 0.04, "isotope": "2H", "quadrupole_coupling_size_MHz": 0.184, "highest_NQR_line_MHz": 0.14}, "H22": {"Vzz_1e21_V_per_m2": 2.71, "asymmetry": 0.05, "isotope": "2H", "quadrupole_coupling_size_MHz": 0.187, "highest_NQR_line_MHz": 0.143}, "H23": {"Vzz_1e21_V_per_m2": 2.88, "asymmetry": 0.06, "isotope": "2H", "quadrupole_coupling_size_MHz": 0.199, "highest_NQR_line_MHz": 0.152}, "H24": {"Vzz_1e21_V_per_m2": 2.77, "asymmetry": 0.04, "isotope": "2H", "quadrupole_coupling_size_MHz": 0.191, "highest_NQR_line_MHz": 0.145}, "H25": {"Vzz_1e21_V_per_m2": 2.74, "asymmetry": 0.04, "isotope": "2H", "quadrupole_coupling_size_MHz": 0.19, "highest_NQR_line_MHz": 0.144}, "H26": {"Vzz_1e21_V_per_m2": 2.79, "asymmetry": 0.03, "isotope": "2H", "quadrupole_coupling_size_MHz": 0.193, "highest_NQR_line_MHz": 0.146}, "H27": {"Vzz_1e21_V_per_m2": 2.79, "asymmetry": 0.04, "isotope": "2H", "quadrupole_coupling_size_MHz": 0.193, "highest_NQR_line_MHz": 0.146}, "H28": {"Vzz_1e21_V_per_m2": 2.75, "asymmetry": 0.04, "isotope": "2H", "quadrupole_coupling_size_MHz": 0.19, "highest_NQR_line_MHz": 0.144}, "H29": {"Vzz_1e21_V_per_m2": 2.81, "asymmetry": 0.03, "isotope": "2H", "quadrupole_coupling_size_MHz": 0.194, "highest_NQR_line_MHz": 0.147}, "H30": {"Vzz_1e21_V_per_m2": 2.68, "asymmetry": 0.04, "isotope": "2H", "quadrupole_coupling_size_MHz": 0.185, "highest_NQR_line_MHz": 0.141}, "H31": {"Vzz_1e21_V_per_m2": 2.68, "asymmetry": 0.0, "isotope": "2H", "quadrupole_coupling_size_MHz": 0.185, "highest_NQR_line_MHz": 0.139}, "H32": {"Vzz_1e21_V_per_m2": 2.76, "asymmetry": 0.03, "isotope": "2H", "quadrupole_coupling_size_MHz": 0.19, "highest_NQR_line_MHz": 0.144}, "H33": {"Vzz_1e21_V_per_m2": 2.8, "asymmetry": 0.02, "isotope": "2H", "quadrupole_coupling_size_MHz": 0.194, "highest_NQR_line_MHz": 0.146}, "H34": {"Vzz_1e21_V_per_m2": 2.75, "asymmetry": 0.04, "isotope": "2H", "quadrupole_coupling_size_MHz": 0.19, "highest_NQR_line_MHz": 0.144}, "P1": {"Vzz_1e21_V_per_m2": 2.4, "asymmetry": 0.53}, "P2": {"Vzz_1e21_V_per_m2": 2.15, "asymmetry": 0.49}, "S1": {"Vzz_1e21_V_per_m2": 20.0, "asymmetry": 0.09, "Vzz_axis": "towards a neighbouring P", "isotope": "33S", "quadrupole_coupling_size_MHz": 33.6, "highest_NQR_line_MHz": 16.8}, "S2": {"Vzz_1e21_V_per_m2": 19.2, "asymmetry": 0.04, "Vzz_axis": "towards a neighbouring P", "isotope": "33S", "quadrupole_coupling_size_MHz": 32.3, "highest_NQR_line_MHz": 16.1}}}, "ground_state": {"method": "r²SCAN+rVV10", "program": "dft", "energy_above_hull_meV_per_atom": 122, "magnetic_order": "none"}, "notes_on_the_results": {"notes": ["By Löwdin's projections, S1's p orbital along the axis of Vzz holds 1.17 electrons, and the two across it 1.77 each on average; S2's p orbital along the axis of Vzz holds 1.17 electrons, and the two across it 1.78 each on average. These counts move charge from anions to cations, so they compare only between sites with like neighbours, and to about 0.03 electron. In our tests such counts followed large changes of a gradient, but not always those of about 10%.", "Where the asymmetry is near 1, Vzz's sign and axis say little."]}, "run_times": {"this_property": ["r²SCAN+rVV10 single point with electric field gradients (68 atoms, 72 k-points): 56 s on 16 vCPUs (AMD EPYC).", "r²SCAN+rVV10 single point (68 atoms, 72 k-points): 77 s on 16 vCPUs (AMD EPYC).", "Together these used 35 vCPU-minutes."]}}